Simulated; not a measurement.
{"formula": "Tl2CuHgBr6", "space_group": "C2/m", "property": "magnetic ground state among collinear orders", "method": {"name": "r²SCAN+U+rVV10 (U = 3 eV on Cu)", "program": "dft", "known_error": "It can choose the wrong order, or give one to a crystal that really has none, and on three antiferromagnets of divalent Cu in our tests, r²SCAN with a U made the strongest coupling 1.3 to 1.9 times the measured one. Its competing phases and elements may have used any of our builds. Put on one zero, their energies agreed within 0.13 meV per atom in nine of ten, but about one magnetic run in fifty ended in another state."}, "notes": ["The moments are spins alone, and a site's is that within a sphere whose radius is about 0.4 of its atom's shortest bond.", "A label such as Br2 counts that element's sites, in the structure's order.", "The values with spin–orbit coupling rest on a further run, with no atom moved and the spins started along c. All the others leave it out.", "In our tests on five chlorides and bromides, the gap in r²SCAN with a U was up to 1.5 eV too narrow.", "Where Cu is beyond divalent, the gap and the moments can be false: r²SCAN with a U gave both to LaCuO₃, whose films are paramagnetic metals (Wang et al., arXiv:2504.07369, 2025)."], "caution": "Some of these results are doubtful; see the notes after them.", "values": {"magnetic_order": "antiferromagnetic", "kind_of_order_is_decided_in_this_method": true, "net_moment_μB_per_formula_unit": 0.0, "site_moments_μB": {"Cu": [0.44, -0.44], "Br2": [0.08, -0.08]}, "with_spin_orbit": {"sizes_of_spin_moments_μB": {"Cu": 0.44}}, "without_it_on_the_same_k_points": {"sizes_of_spin_moments_μB": {"Cu": 0.44}}, "list_of_orders": [{"order": "the ground state's order (spins opposed in half of the Cu–Cu pairs at 7.02 Å and none at 8.13 Å)", "energy_meV_per_magnetic_atom": -9.8}, {"order": "spins opposed in half of the Cu–Cu pairs at 7.02 Å and all at 8.13 Å", "energy_meV_per_magnetic_atom": -6.8}, {"order": "spins opposed in all of the Cu–Cu pairs at 7.02 Å and all at 8.13 Å", "energy_meV_per_magnetic_atom": -3.3}, {"order": "spins opposed in none of the Cu–Cu pairs at 7.02 Å and all at 8.13 Å", "energy_meV_per_magnetic_atom": -2.9}, {"order": "parallel spins", "energy_meV_per_magnetic_atom": 0}]}, "structure": {"cell": {"a": 12.026, "b": 7.21, "c": 8.171, "beta": 120.27}, "sites": [["Tl", "4i", 0.2805, 0, 0.7929], ["Cu", "2a", 0, 0, 0], ["Hg", "2d", 0, 0.5, 0.5], ["Br", "4i", 0.2634, 0, 0.3609], ["Br", "8j", 0.0507, 0.2371, 0.8359]], "relaxed_in": "r²SCAN+U+rVV10 (U = 3 eV on Cu)", "starting_structure": "a calculated one from the Alexandria database"}, "ground_state": {"method": "r²SCAN+U+rVV10", "program": "dft", "energy_above_hull_meV_per_atom": 28}, "notes_on_the_results": {"notes": ["By their coarse meshes of k-points, the list's energies can be several meV off.", "Spins are opposed in half of the Cu–Cu pairs at 7.01 Å and in all at 7.21 Å. The spins form alternating (110) layers, 5.9 Å apart. With its spins parallel, the net moment is 1.00 μB per formula unit, which counts the spin outside the spheres too.", "This is the lowest state found from 11 collinear starts. The list's distances and energies, per Cu, are from rougher runs with fewer k-points, on the structure relaxed from parallel spins. With the two compared states relaxed and with the full k-points, this state lies 10.4 meV per Cu below parallel spins. The list leaves out further states, from +0.9 up.", "The electrons with a U may settle in several states, and this is the lowest that a search found in this cell."]}}